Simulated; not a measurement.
{"formula": "C10H9CdNO8", "space_group": "P-1", "property": "band gap", "method": {"name": "HSE06, without phonons or spin–orbit coupling, but for the values that name the coupling", "program": "dft", "known_error": "In our tests on crystals other than halides to which it gave 4 to 6 eV, HSE06 missed 14 measured band gaps by 0.4 eV on average, nearly always too narrow, and 28 edges of absorption by as much, either way."}, "notes": ["HSE06's band edges were sought on its k-mesh, at points where the ground state's bands lie at or near their edges, and where its own levels pointed to a narrower gap. So a place that symmetry doesn't fix is usually taken from those bands, and is only rough.", "Coordinates of k are in the reciprocal axes of the conventional cell."], "values": {"band_gap_eV": 4.12, "gap_type": "indirect", "valence_top_at": "zone-boundary point k = (0.5, −0.5, 0.5)", "conduction_bottom_at": "near k = (−0.07, 0.16, 0.34)", "least_direct_gap_eV": 4.17, "least_direct_gap_at": "zone-boundary point k = (0, 0.5, −0.5)", "band_gap_with_spin_orbit_eV": 4.12}, "structure": {"cell": {"a": 4.876, "b": 10.729, "c": 11.918, "alpha": 114.87, "beta": 91.25, "gamma": 94.7}, "sites": [["N", "2i", 0.0567, 0.3249, 0.1689], ["H", "2i", 0.0404, 0.434, 0.0613], ["H", "2i", -0.0198, 0.7441, 0.5303], ["H", "2i", -0.0377, 0.9437, 0.3633], ["H", "2i", 0.0629, 0.2178, 0.2776], ["H", "2i", 0.2041, 0.9229, 0.4381], ["H", "2i", 0.2489, 0.7059, 0.4274], ["H", "2i", 0.2883, 0.1544, 0.1134], ["H", "2i", 0.3964, 0.2796, 0.0586], ["H", "2i", 0.4176, 0.4339, 0.6103], ["Cd", "2i", 0.4382, 0.8751, 0.2179], ["C", "2i", 0.0461, 0.1433, 0.9535], ["C", "2i", 0.0173, 0.6957, 0.7313], ["C", "2i", 0.0292, 0.5725, 0.8555], ["C", "2i", 0.185, 0.6062, 0.6484], ["C", "2i", 0.2176, 0.2244, 0.0764], ["C", "2i", 0.204, 0.4842, 0.7771], ["C", "2i", 0.1996, 0.7285, 0.5225], ["C", "2i", 0.2817, 0.5013, 0.6732], ["C", "2i", 0.313, 0.3735, 0.8076], ["C", "2i", 0.37, 0.86, 0.6099], ["O", "2i", 0.1116, 0.8856, 0.3551], ["O", "2i", 0.1669, 0.0646, 0.8635], ["O", "2i", 0.2058, 0.838, 0.0455], ["O", "2i", 0.2444, 0.3646, 0.9037], ["O", "2i", 0.2597, 0.6118, 0.5427], ["O", "2i", 0.32, 0.9673, 0.5954], ["O", "2i", 0.4731, 0.2979, 0.7311], ["O", "2i", 0.4592, 0.1396, 0.3112]], "relaxed_in": "r²SCAN+rVV10", "starting_structure": "a measured one from the Crystallography Open Database"}, "ground_state": {"method": "r²SCAN+rVV10", "program": "dft", "energy_above_hull_meV_per_atom": 205, "band_gap_eV": 3.12, "magnetic_order": "none"}, "notes_on_the_results": {"notes": ["Spin–orbit coupling doesn't change the gap in r²SCAN on this structure, and so is taken not to change HSE06's.", "The remaining notes are on the crystal's structure and ground state.", "Its volume ends 5% smaller than in the measured structure from which it began. The calculation leaves out thermal and zero-point expansion."]}, "run_times": {"this_property": ["HSE06 single point with band energies (58 atoms, 12 k-points, bands at 7 k-points): 35 s on 32 vCPUs (AMD EPYC).", "r²SCAN single point, 2 runs (58 atoms): 8 s (16 k-points) and 27 s (72 k-points) on 16 vCPUs (AMD EPYC).", "r²SCAN single point with band energies, 2 runs (58 atoms, 16 k-points): 27 s (bands at 74 k-points) and 31 s (bands at 82 k-points) on 16 vCPUs (AMD EPYC).", "r²SCAN+SOC single point with band energies (58 atoms, 16 k-points, with a search for the band edges over many further k-points): 32 s on 16 vCPUs (AMD EPYC).", "Together these used 52 vCPU-minutes.", "Of these, the runs added for a study of the band edges with spin–orbit coupling (methods run: r²SCAN, r²SCAN+SOC) used 33 vCPU-minutes.", "A calculation may also rest on runs that weren't added for it."]}}